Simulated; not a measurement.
{"formula": "HgCr2O7", "space_group": "P3_2", "property": "relaxed structure and formation energy", "method": {"name": "r²SCAN+rVV10", "program": "dft", "known_error": "On crystals of molecules or chains in our tests, it missed measured formation enthalpies by 0.07 eV per atom and volumes by 3% on average. Its competing phases and elements may have used any of our builds. Put on one zero, their energies agreed within 0.13 meV per atom in nine of ten, but about one magnetic run in fifty ended in another state."}, "notes": ["The values with spin–orbit coupling rest on a further run, with no atom moved. All the others leave it out.", "The hull is built from a list of measured and predicted phases of these elements, in the same method. Most of those were relaxed by a learned potential and then loosely by DFT, which in a few left the potential's cell as it was.", "In our tests the cohesive energies of 22 transition metals missed by 0.4 eV per atom on average, and a compound carries its elements' errors in proportion.", "A label such as Cr1 counts that element's sites, in the structure's order.", "Our list of phases has no other structure of this formula, so none was compared.", "The relaxed crystal is itself among the listed phases, one from the Materials Project.", "The gap in r²SCAN+rVV10 is typically 20 to 30% too narrow, by our tests."], "structure": {"cell": {"a": 7.074, "c": 9.483}, "sites": [["Hg", "3a", 0.0299, 0.2453, 0], ["Cr", "3a", 0.0782, 0.4314, 0.6664], ["Cr", "3a", 0.4032, 0.0892, 0.6721], ["O", "3a", 0.0314, 0.3116, 0.4996], ["O", "3a", 0.0315, 0.2363, 0.7856], ["O", "3a", 0.034, 0.244, 0.2145], ["O", "3a", 0.2988, 0.6758, 0.009], ["O", "3a", 0.4541, 0.3885, 0.9777], ["O", "3a", 0.4655, 0.3935, 0.3605], ["O", "3a", 0.4809, 0.341, 0.676]], "relaxed_in": "r²SCAN+rVV10", "before_relaxation": {"source": "a calculated one from the Materials Project", "space_group": "P3_2", "cell": {"a": 7.168, "c": 9.557}, "sites": [["Hg", "3a", 0.029, 0.254, 0], ["Cr", "3a", 0.0775, 0.4315, 0.6651], ["Cr", "3a", 0.4053, 0.0892, 0.6727], ["O", "3a", 0.0281, 0.3117, 0.4996], ["O", "3a", 0.0302, 0.2404, 0.7853], ["O", "3a", 0.0313, 0.2468, 0.215], ["O", "3a", 0.2959, 0.6765, 0.0062], ["O", "3a", 0.4518, 0.3895, 0.9794], ["O", "3a", 0.4626, 0.3937, 0.3586], ["O", "3a", 0.4847, 0.3403, 0.6763]]}}, "values": {"formation_energy_eV_per_atom": -1.48, "energy_above_hull_meV_per_atom": 13, "cohesive_energy_eV_per_atom": 4.3, "band_gap_eV": 2.14, "gap_is_direct": false, "least_direct_gap_eV": 2.34, "density_g_per_cm3": 5.05, "volume_Å3_per_atom": 13.7, "magnetic_order": "none", "formation_energy_with_spin_orbit_eV_per_atom": -1.478, "band_gap_with_spin_orbit_eV": 2.11, "least_direct_gap_with_spin_orbit_eV": 2.31, "dimensions_of_bonding": 1, "is_polar": true, "nearest_neighbours_Å": {"Cr–O": 1.58, "Hg–O": 2.03}, "neighbours": {"Hg": "6 O (2 at 2.03 and 4 at 2.62 to 2.74 Å, the nearest two 177° apart) [2 more O at 3.01 to 3.03 Å]", "Cr1 and Cr2": "4 O at 1.58 to 1.75 Å [CrO₄ tetrahedron, uneven bonds, angles 106 to 113°]", "O1": "2 Cr at 1.75 Å (139° apart)", "O2 and O3": "1 Cr at 1.68 Å and 1 Hg at 2.03 Å (Cr–O–Hg 130 to 134°)", "O4, O5, O6 and O7": "1 Cr at 1.58 to 1.59 Å and 1 Hg at 2.62 to 2.74 Å (Cr–O–Hg 142 to 161°)"}, "shortest_distances_of_other_pairs_Å": {"Cr–Cr": 3.28, "Hg–Cr": 3.38}, "lowest_mixture_of_other_formulas": [{"formula": "HgCrO4", "space_group": "P2_1/c", "share_of_atoms": 0.6, "formation_energy_eV_per_atom": -1.355, "structure_is_from": "the Materials Project"}, {"formula": "CrO2", "space_group": "P4_2/mnm", "share_of_atoms": 0.3, "formation_energy_eV_per_atom": -2.245, "structure_is_from": "the Materials Project"}, {"formula": "O2", "space_group": "C2/m", "share_of_atoms": 0.1, "formation_energy_eV_per_atom": -0.068, "structure_is_from": "the Materials Project"}], "energy_above_that_mixture_meV_per_atom": 13}, "notes_on_the_results": {"notes": ["DFT reaches this structure both by itself and after a learned potential has taken the relaxation's first steps. No distortion of lower symmetry was looked for, except any that an order of spins or orbitals brings, so the crystal may be unstable against one.", "Through its 6 O, Hg shares corners with 6 Cr. Through its 4 O, each Cr shares corners with 3 Hg and 1 Cr (Cr–O–Cr 139°).", "The strongest bonds, judged by their lengths, form chains, and the shortest contact between those is Hg–O at 2.62 Å.", "The formation energy is relative to solid Hg, antiferromagnetic bcc Cr and O₂ molecules.", "No moments survive from a start with parallel spins.", "The band gap is indirect, from Γ to H. The least direct gap lies at a point near k = (0.24, −0.18, 0.4). Here k is in the reciprocal axes of the conventional cell."]}, "run_times": {"relaxation_and_ground_state": ["The learned potential PET-OMat, first guess at the structure, which DFT may not use (30 atoms): 15 s on 4 vCPUs (AMD EPYC).", "r²SCAN+rVV10 single point, 2 runs (30 atoms, spin-polarised): 13 s (18 k-points) and 14 s (24 k-points) on 16 vCPUs (AMD EPYC).", "r²SCAN+rVV10 single point (30 atoms, 18 k-points): 15 s on 4 vCPUs (AMD EPYC).", "r²SCAN+rVV10 relaxation, 5 runs (30 atoms): from 9 s (24 k-points, 2 steps) to 26 s (18 k-points, 10 steps) on 16 vCPUs (AMD EPYC), summing to 77 s.", "r²SCAN+rVV10 single point with band energies, 3 runs (30 atoms, 24 k-points): from 18 s (bands at 49 k-points) to 22 s (bands at 41 k-points) on 16 vCPUs (AMD EPYC), summing to 59 s.", "r²SCAN+rVV10+SOC single point with band energies (30 atoms, 18 k-points, bands at 12 k-points): 22 s on 16 vCPUs (AMD EPYC).", "Together these used 51 vCPU-minutes."]}}